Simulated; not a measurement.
{"formula": "AgCuO2", "space_group": "P2/m", "property": "Bader charges", "method": {"name": "r²SCAN+U (U = 3 eV on Cu), with Bader's analysis of the density", "program": "our DFT code", "known_error": "In our tests on over 100 crystals, our DFT code's and VASP's mean charges of an element differed by 0.01 e in the median, and by about 0.3 e at most, in perchlorates, where our DFT code's match a calculation with all the electrons."}, "notes": ["A Bader charge is not an oxidation state: in a salt it's usually smaller, and in an alloy it also counts how the atoms share the space.", "Our own script averages the atoms' charges, and gives any maximum of the density on a bond between two like atoms of a non-metal or metalloid to those atoms.", "Electrons between the atoms, as in an electride, count as an atom's unless the density has a maximum there.", "The remaining notes are on the crystal's structure and ground state.", "r²SCAN+U can choose the wrong magnetic order, or give one to a crystal that really has none."], "caution": "The crystal's structure or ground state is in some doubt; see the notes after the results.", "structure": {"cell": {"a": 4.236, "b": 5.333, "c": 4.513, "beta": 97.25}, "sites": [["Ag", "2m", 0.2478, 0, 0.7509], ["Cu", "2n", 0.2513, 0.5, 0.2528], ["O", "2i", 0, 0.2633, 0], ["O", "2l", 0.5, 0.2592, 0.5]], "relaxed_in": "r²SCAN+U (U = 3 eV on Cu)", "starting_structure": "a calculated one from the Alexandria database"}, "values": {"mean_charges_e": {"Ag": 0.88, "Cu": 1.11, "O": -1.0}, "mean_basin_volumes_Å3": {"Ag": 15.8, "Cu": 11.7, "O": 11.6}}, "ground_state": {"method": "r²SCAN+U", "program": "our DFT code", "energy_above_hull_meV_per_atom": 18, "magnetic_order": "antiferromagnetic", "kind_of_order_is_decided_in_this_method": false}, "notes_on_the_results": {"notes": ["The remaining notes are on the crystal's structure and ground state.", "The crystal's relaxation began in space group Pmmm with 4 atoms in the primitive cell, and didn't keep that symmetry.", "The magnetic order is undecided, since the lowest states are too close to rank with confidence.", "The crystal comes out as a metal with its U, which suits insulators: a U favours moments, and an order of charges or orbitals that would open a gap can be missed."]}, "run_times": {"this_property": ["Our DFT code, r²SCAN+U single point with Bader charges (16 atoms, 1,152 k-points, spin-polarised): 1.8 min on 16 vCPUs (AMD EPYC)."]}}